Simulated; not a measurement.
{"formula": "HfTiAs", "space_group": "Pnma", "property": "orbital make-up of the electronic states", "method": {"name": "r²SCAN, with Löwdin's projections of the states", "program": "our DFT code", "known_error": "In our tests on 61 crystals, our DFT code and VASP agreed within 0.05 eV on a centre and 1 point on a share nine times in ten, but another choice of orbitals often changes a share by 10 to 60% of itself, and typically moves a centre by 0.1 eV, or by 0.3 for an early metal's d and 0.7 for a metal's p."}, "notes": ["Our DFT code projects the states on free atoms' orbitals, made orthogonal by Löwdin's method, and our own script averages over energy, so counts and shares are approximate.", "A shell's centre is the mean energy of the middle 80% of its filled states, over all its element's atoms, and its marks are the means around their 10% and 90% points. Its count includes its share of the bonds, so a formally empty shell has one too.", "Energies are from the Fermi level, and states are counted down to −17 eV. A shell may have gaps between its marks, so its centre is a mean and needn't be a level. Weight in a distant band can pull a mark far out, and the centre too.", "Densities of states are of both spins, and are converged to about 5%, except beside narrow peaks and in dips. Those at the Fermi level are averaged over about 0.1 eV, so beside a steep edge they take in its tail.", "The rest of the states lies in shells that aren't named, such as most elements' outer s, or in no orbital, as between the atoms. Most metals' empty p shells aren't projected on, so their neighbours' counts and shares take in part of that weight.", "These states are calculated without spin–orbit coupling, which would split Hf 5d."], "caution": "The crystal's structure or ground state is in some doubt; see the notes after the results.", "structure": {"cell": {"a": 6.87, "b": 3.617, "c": 8.358}, "sites": [["Hf", "4c", 0.0432, 0.25, 0.165], ["Ti", "4c", 0.1324, 0.25, 0.5584], ["As", "4c", 0.2572, 0.25, 0.8579]], "relaxed_in": "r²SCAN", "starting_structure": "a calculated one from the Open Quantum Materials Database"}, "values": {"filled_shells": {"Hf 5d": {"electrons_per_atom": 3.2, "centre_eV": -2.34, "lower_mark_eV": -7.3, "upper_mark_eV": -0.5}, "Ti 3d": {"electrons_per_atom": 3.1, "centre_eV": -1.42, "lower_mark_eV": -4.8, "upper_mark_eV": -0.2}, "As 4s": {"electrons_per_atom": 1.4, "centre_eV": -12.19, "lower_mark_eV": -12.8, "upper_mark_eV": -10.3}, "As 4p": {"electrons_per_atom": 3.8, "centre_eV": -4.35, "lower_mark_eV": -6.0, "upper_mark_eV": -2.7}}, "states_at_the_fermi_level_per_eV_per_atom": 0.63, "mean_states_per_eV_per_atom_in_ranges_from_the_fermi_level": {"−1.5 to 0 eV": 0.96, "−0.3 to 0 eV": 0.75, "0 to 0.3 eV": 0.5, "0 to 1.5 eV": 0.49}, "shares_at_the_fermi_level_percent": {"Ti 3d": 62, "Hf 5d": 28, "As 4p": 3, "the rest": 6}, "states_at_the_fermi_level_per_eV_per_atom_of_its_element": {"Hf 5d": 0.54, "Ti 3d": 1.16, "As 4s": 0.009, "As 4p": 0.055}}, "ground_state": {"method": "r²SCAN", "program": "our DFT code", "energy_above_hull_meV_per_atom": 0, "magnetic_order": "antiferromagnetic", "kind_of_order_is_decided_in_this_method": false}, "notes_on_the_results": {"notes": ["Within 1.5 eV of the Fermi level the density of states, per eV and atom and averaged over about 0.1 eV, is highest (1.70) at −1.40 eV. It stays above half of that from −1.58 to −1.12 eV, which reaches beyond those 1.5 eV. Within 1.5 eV of the Fermi level it is lowest (0.29) at +0.40 eV.", "The remaining notes are on the crystal's structure and ground state.", "The magnetic order is undecided, since the lowest states are too close to rank with confidence. DFT often gives a metal weak moments that the real one lacks, so this one's may not be real."]}, "run_times": {"this_property": ["Our DFT code, r²SCAN single point with density of states (24 atoms, 5×5×5 k-mesh, 720-point k-mesh for the density of states, spin-polarised): 4.7 min on 16 vCPUs (AMD EPYC)."]}}